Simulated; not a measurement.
{"material": "amorphous AlGaO₃ on GaN", "family": "amorphous insulators on GaN and silicon carbide", "design": {"channel": "GaN", "host": "Ga", "guest": "Al", "share": 0.5, "nitrogen": 0}, "what": "one cell of amorphous AlGaO₃", "formula": "Al25Ga25O75", "method": "Quenched from the melt with the learned potential PET-MAD, which also gave the vibrations, and relaxed with its cell in r²SCAN (our DFT code). The gap with vibrations is from one snapshot, so its difference from the gap at rest is noisy. A gap is at Γ. It passes over one filled level for every 20 anions, and up to as many empty ones that are spread over fewer than ten atoms. The optical permittivity is from r²SCAN in VASP.", "check_against_measurements": {"summary": "Barriers for holes were compared with 18 photoemission values from three groups, mostly of simple oxides on GaN. A change of insulator within one group's values was 0.63 eV off, against 1.03 eV for predicting no change, but among the metal oxides alone it was hardly better than predicting no change. Barriers for electrons failed the same check (1.6 eV off, no better than no change), and oxynitrides, the interface's own dipole and the other properties are unchecked.", "properties": {"barrier for holes": {"bar": "missed, with an error in a change of 0.63 eV, where 0.5 was allowed and predicting no change gives 1.03", "least_change_taken_as_resolved": "0.65 eV"}}, "failed": {"barrier for electrons": "an error in a change of 1.63 eV, against a bar of 0.50 and 1.60 for predicting no change"}}, "caveats": ["The hybrid's gaps of these glasses can miss those of real films by about 2 eV either way. Silica's is 9.9 eV against a measured 8.9 (Afanas'ev and Stesmans, 2000), and MgO's barriers on GaN are 2.3 eV for holes and 0.1 for electrons, against a measured 1.2 and 2.8 (Supardan and colleagues, 2019)."], "caution": "Some of these results are doubtful; see the notes after them.", "quench_ps": 14.4, "partly_crystallised": false, "density_g_cm3": 3.824, "optical_permittivity_zz": 2.916, "gap_ev": {"r2scan": 3.072, "hse06": 4.226, "dielectric_dependent_pbe0": 5.918, "dielectric_dependent_pbe0_with_vibrations": 5.699}, "cations": {"Al": {"anions_around": 4.24, "median_bond_angstrom": 1.793}, "Ga": {"anions_around": 4.36, "median_bond_angstrom": 1.887}}, "largest_force_left_ev_angstrom": 0.016, "structure_from_learned_potential": {"lattice_angstrom": [[11.623, 0.0, 0.0], [0.0, 11.623, 0.0], [0.0, 0.0, 11.623]], "sites_fractional": [["Al", 0.4191, 0.3883, 0.287], ["O", 0.703, 0.206, 0.7024], ["O", 0.9723, 0.8783, 0.7111], ["O", 0.2323, 0.2376, 0.6532], ["Ga", 0.385, 0.218, 0.6225], ["Al", 0.4034, 0.8645, 0.9345], ["O", 0.1215, 0.0334, 0.5245], ["Ga", 0.5694, 0.503, 0.9272], ["Ga", 0.284, 0.117, 0.0911], ["Ga", 0.9411, 0.3759, 0.5395], ["Ga", 0.158, 0.0948, 0.6728], ["O", 0.2701, 0.6147, 0.241], ["O", 0.5562, 0.9036, 0.9222], ["O", 0.5656, 0.3708, 0.2075], ["O", 0.4534, 0.3578, 0.6705], ["Al", 0.6473, 0.8418, 0.81], ["Ga", 0.5195, 0.0648, 0.9994], ["O", 0.8332, 0.5128, 0.8873], ["Al", 0.9374, 0.6833, 0.1194], ["Ga", 0.9445, 0.79, 0.8464], ["O", 0.2015, 0.249, 0.0442], ["Ga", 0.9002, 0.0181, 0.7066], ["O", 0.2115, 0.5469, 0.471], ["O", 0.9992, 0.2456, 0.184], ["O", 0.0833, 0.23, 0.4241], ["O", 0.6712, 0.9511, 0.7105], ["O", 0.0065, 0.1574, 0.9406], ["Ga", 0.0815, 0.1576, 0.2812], ["O", 0.046, 0.4659, 0.7924], ["O", 0.8941, 0.4527, 0.4078], ["Ga", 0.6504, 0.7191, 0.5682], ["O", 0.5624, 0.5988, 0.1651], ["O", 0.2388, 0.1254, 0.2559], ["Ga", 0.3243, 0.6241, 0.3925], ["O", 0.8244, 0.0486, 0.8366], ["O", 0.182, 0.795, 0.1375], ["O", 0.6556, 0.5586, 0.5676], ["O", 0.2681, 0.4945, 0.6959], ["O", 0.367, 0.7747, 0.3221], ["Al", 0.1677, 0.3957, 0.437], ["Ga", 0.0328, 0.9279, 0.4457], ["O", 0.9455, 0.8321, 0.1619], ["O", 0.9838, 0.3923, 0.0079], ["Ga", 0.5639, 0.617, 0.3225], ["Al", 0.6205, 0.9714, 0.2414], ["Al", 0.8824, 0.9653, 0.2121], ["Ga", 0.7591, 0.9513, 0.4701], ["Al", 0.6172, 0.0829, 0.7432], ["Al", 0.4657, 0.8421, 0.4096], ["Ga", 0.0565, 0.5224, 0.9449], ["O", 0.7617, 0.9663, 0.308], ["O", 0.3634, 0.6872, 0.5667], ["O", 0.3027, 0.3375, 0.4009], ["O", 0.0912, 0.3923, 0.5766], ["O", 0.0026, 0.1456, 0.6753], ["O", 0.0134, 0.5689, 0.1801], ["Al", 0.2362, 0.613, 0.6085], ["O", 0.7927, 0.6447, 0.1012], ["O", 0.6576, 0.0767, 0.5015], ["Al", 0.9968, 0.1416, 0.5191], ["Al", 0.4235, 0.7922, 0.6645], ["O", 0.6068, 0.8433, 0.1726], ["O", 0.7961, 0.2604, 0.9528], ["O", 0.4229, 0.457, 0.916], ["O", 0.673, 0.4392, 0.0224], ["Al", 0.8283, 0.4018, 0.0103], ["Al", 0.0517, 0.2601, 0.0432], ["O", 0.4506, 0.2285, 0.2978], ["Al", 0.6747, 0.4777, 0.1749], ["Al", 0.1596, 0.382, 0.7206], ["O", 0.7673, 0.8101, 0.5303], ["O", 0.3739, 0.9976, 0.0099], ["O", 0.252, 0.3433, 0.8457], ["O", 0.9876, 0.6719, 0.9656], ["Ga", 0.5612, 0.7323, 0.0793], ["O", 0.5882, 0.1469, 0.8805], ["Ga", 0.0788, 0.8857, 0.083], ["O", 0.1919, 0.5058, 0.0216], ["Al", 0.5275, 0.2275, 0.1716], ["Al", 0.3649, 0.42, 0.7819], ["O", 0.8514, 0.0457, 0.0936], ["Ga", 0.7261, 0.2122, 0.5459], ["Ga", 0.1786, 0.5049, 0.1836], ["O", 0.5225, 0.9738, 0.3616], ["O", 0.4914, 0.1053, 0.6609], ["Al", 0.9074, 0.5217, 0.7514], ["O", 0.024, 0.9027, 0.9331], ["Al", 0.0989, 0.0376, 0.917], ["Al", 0.3104, 0.7451, 0.1769], ["O", 0.7816, 0.7859, 0.87], ["Al", 0.5022, 0.0393, 0.5142], ["O", 0.596, 0.0905, 0.1457], ["Al", 0.0075, 0.7529, 0.6242], ["O", 0.8958, 0.0139, 0.529], ["O", 0.447, 0.5199, 0.3695], ["O", 0.1477, 0.0296, 0.0629], ["O", 0.8449, 0.4403, 0.6426], ["Ga", 0.6837, 0.2752, 0.8461], ["O", 0.1383, 0.7021, 0.6662], ["O", 0.5709, 0.7482, 0.7032], ["Ga", 0.297, 0.3755, 0.0091], ["O", 0.3769, 0.1274, 0.4882], ["O", 0.4036, 0.762, 0.0544], ["O", 0.6977, 0.5358, 0.3215], ["O", 0.6047, 0.6583, 0.9368], ["Ga", 0.9511, 0.4328, 0.2522], ["O", 0.874, 0.2351, 0.5025], ["O", 0.0114, 0.7836, 0.4769], ["O", 0.4499, 0.8975, 0.5513], ["Al", 0.3234, 0.1913, 0.3636], ["O", 0.6311, 0.4191, 0.7974], ["O", 0.1059, 0.4176, 0.2984], ["Al", 0.8608, 0.1161, 0.9638], ["O", 0.5691, 0.7337, 0.4261], ["O", 0.1956, 0.0374, 0.807], ["O", 0.9185, 0.6681, 0.7204], ["O", 0.3251, 0.4067, 0.1669], ["Ga", 0.744, 0.4766, 0.4569], ["O", 0.0018, 0.0123, 0.3082], ["Ga", 0.7687, 0.6478, 0.9479], ["Ga", 0.5996, 0.4247, 0.6405], ["O", 0.3675, 0.8231, 0.7976], ["O", 0.6544, 0.3481, 0.5095], ["O", 0.8187, 0.4108, 0.167], ["O", 0.4273, 0.2042, 0.0581]]}, "structure_after_r2scan": {"lattice_angstrom": [[11.958, 0.219, 0.12], [0.219, 11.665, -0.197], [0.12, -0.197, 11.272]], "sites_fractional": [["Al", 0.4135, 0.3902, 0.2901], ["O", 0.7056, 0.2005, 0.7047], ["O", 0.9626, 0.8722, 0.7072], ["O", 0.2217, 0.2386, 0.6531], ["Ga", 0.3755, 0.2205, 0.6349], ["Al", 0.4115, 0.8594, 0.9442], ["O", 0.111, 0.027, 0.519], ["Ga", 0.569, 0.5026, 0.931], ["Ga", 0.2788, 0.1138, 0.091], ["Ga", 0.9623, 0.352, 0.511], ["Ga", 0.1442, 0.0999, 0.6678], ["O", 0.2675, 0.624, 0.2449], ["O", 0.5548, 0.9111, 0.9171], ["O", 0.5607, 0.3641, 0.2069], ["O", 0.4459, 0.3629, 0.668], ["Al", 0.6541, 0.8504, 0.8069], ["Ga", 0.5155, 0.0628, 0.9962], ["O", 0.8348, 0.5091, 0.8773], ["Al", 0.9332, 0.6867, 0.1176], ["Ga", 0.9439, 0.7877, 0.8447], ["O", 0.1994, 0.2451, 0.0391], ["Ga", 0.8927, 0.0138, 0.7079], ["O", 0.214, 0.5744, 0.4772], ["O", 0.0044, 0.2582, 0.1879], ["O", 0.0604, 0.2259, 0.435], ["O", 0.6779, 0.9562, 0.705], ["O", 0.0057, 0.1523, 0.9428], ["Ga", 0.0768, 0.1592, 0.2842], ["O", 0.0481, 0.4607, 0.7907], ["O", 0.8996, 0.4401, 0.3956], ["Ga", 0.6528, 0.715, 0.568], ["O", 0.5743, 0.59, 0.1747], ["O", 0.2324, 0.1337, 0.2621], ["Ga", 0.3291, 0.64, 0.3984], ["O", 0.8247, 0.0372, 0.8477], ["O", 0.2009, 0.794, 0.1095], ["O", 0.6562, 0.556, 0.578], ["O", 0.265, 0.505, 0.701], ["O", 0.3693, 0.7821, 0.323], ["Al", 0.1764, 0.4335, 0.4393], ["Ga", 0.031, 0.9181, 0.4418], ["O", 0.9546, 0.834, 0.1659], ["O", 0.9838, 0.3904, 0.0031], ["Ga", 0.5679, 0.5979, 0.3385], ["Al", 0.6249, 0.9735, 0.2397], ["Al", 0.8832, 0.9685, 0.2159], ["Ga", 0.7515, 0.945, 0.476], ["Al", 0.6155, 0.0875, 0.7406], ["Al", 0.4717, 0.8448, 0.4063], ["Ga", 0.0548, 0.5207, 0.9478], ["O", 0.7608, 0.9653, 0.3089], ["O", 0.3658, 0.6948, 0.5741], ["O", 0.2976, 0.3486, 0.4084], ["O", 0.0967, 0.4072, 0.5695], ["O", 0.9891, 0.1405, 0.6745], ["O", 0.0106, 0.5699, 0.1725], ["Al", 0.2407, 0.631, 0.6234], ["O", 0.7933, 0.6607, 0.0958], ["O", 0.6503, 0.0749, 0.5037], ["Al", 0.9776, 0.1258, 0.5147], ["Al", 0.429, 0.8004, 0.6684], ["O", 0.6144, 0.8455, 0.1683], ["O", 0.8023, 0.2601, 0.9468], ["O", 0.4241, 0.4697, 0.9211], ["O", 0.6738, 0.4312, 0.0186], ["Al", 0.8308, 0.4029, 0.0007], ["Al", 0.0534, 0.2606, 0.0392], ["O", 0.4406, 0.2321, 0.2988], ["Al", 0.6744, 0.4587, 0.1808], ["Al", 0.1652, 0.387, 0.7143], ["O", 0.7646, 0.7991, 0.5186], ["O", 0.3755, 0.9943, 0.0208], ["O", 0.2642, 0.3458, 0.8424], ["O", 0.9868, 0.6718, 0.9613], ["Ga", 0.5743, 0.7219, 0.0913], ["O", 0.5898, 0.1509, 0.8857], ["Ga", 0.0847, 0.8799, 0.0825], ["O", 0.1881, 0.4994, 0.0206], ["Al", 0.5193, 0.2248, 0.1699], ["Al", 0.3642, 0.4349, 0.7864], ["O", 0.8541, 0.0554, 0.1031], ["Ga", 0.7225, 0.2083, 0.5433], ["Ga", 0.1792, 0.5148, 0.1855], ["O", 0.5233, 0.9749, 0.36], ["O", 0.488, 0.1123, 0.6672], ["Al", 0.9147, 0.5134, 0.7377], ["O", 0.0256, 0.8987, 0.9323], ["Al", 0.097, 0.0301, 0.9162], ["Al", 0.3166, 0.745, 0.1749], ["O", 0.7818, 0.7839, 0.8618], ["Al", 0.4984, 0.0439, 0.5144], ["O", 0.5919, 0.0899, 0.1445], ["Al", 0.01, 0.7474, 0.6198], ["O", 0.8871, 0.0015, 0.5302], ["O", 0.4409, 0.5214, 0.3748], ["O", 0.1458, 0.0265, 0.0662], ["O", 0.8595, 0.433, 0.6192], ["Ga", 0.6819, 0.2758, 0.8528], ["O", 0.1381, 0.7191, 0.6788], ["O", 0.5737, 0.7595, 0.7048], ["Ga", 0.2964, 0.3674, 0.0102], ["O", 0.3732, 0.1322, 0.4916], ["O", 0.4212, 0.7572, 0.0615], ["O", 0.6951, 0.5108, 0.3362], ["O", 0.6106, 0.6537, 0.9382], ["Ga", 0.9567, 0.4291, 0.2403], ["O", 0.8628, 0.2234, 0.4908], ["O", 0.0178, 0.7738, 0.4674], ["O", 0.4514, 0.9034, 0.5538], ["Al", 0.3171, 0.2007, 0.3696], ["O", 0.6274, 0.4152, 0.7949], ["O", 0.1099, 0.4305, 0.302], ["Al", 0.8632, 0.1178, 0.9683], ["O", 0.5652, 0.7288, 0.4292], ["O", 0.1884, 0.0372, 0.7994], ["O", 0.9253, 0.6583, 0.7086], ["O", 0.3231, 0.4099, 0.1685], ["Ga", 0.7609, 0.4647, 0.4749], ["O", 0.9978, 0.0163, 0.3118], ["Ga", 0.7689, 0.6474, 0.939], ["Ga", 0.5883, 0.424, 0.6378], ["O", 0.3681, 0.8198, 0.8061], ["O", 0.6548, 0.3454, 0.5099], ["O", 0.8212, 0.4157, 0.1596], ["O", 0.4197, 0.2038, 0.056]]}, "notes_on_the_results": {"known_limit": "Against 12 measured cases on GaN and SiC, ten of this method's conduction edges were within about 0.8 eV, as often high as low. MgO's was about 3 eV too low, and that of an oxide of Al and Ti 1.5 eV too high. So a change in the barrier for electrons between insulators was no better than predicting none. "}, "run_times": ["r²SCAN and HSE06 on the channel's crystal in our DFT code (4 atoms): 11 s on 16 vCPUs (Intel Xeon).", "melt, quench and vibrations of the glass with PET-MAD, 6 runs (125 atoms): 2,563 to 3,198 s each on 4 vCPUs (AMD EPYC).", "r²SCAN relaxation of the glass in our DFT code, 6 runs (125 atoms): 83 to 258 s each on 16 vCPUs (AMD EPYC).", "levels of the glass in our DFT code, once with HSE06 and twice with dielectric-dependent PBE0, 6 runs (125 atoms): 264 to 330 s each on 16 vCPUs (AMD EPYC).", "melt and quench of the insulator on the channel with PET-MAD, 10 runs (307 atoms): 721 to 1,979 s each on 16 vCPUs (AMD EPYC, Intel Xeon).", "r²SCAN relaxation of the stack in our DFT code, 10 runs (397 atoms): 374 to 680 s each on 16 vCPUs (AMD EPYC, Intel Xeon)."]}